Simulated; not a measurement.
{"formula": "NaAl(CO3)(OH)2", "space_group": "Imma", "property": "spontaneous polarisation and its reversal", "method": {"name": "the symmetry of the structure as r²SCAN relaxed it, within 0.03 Å", "program": "dft", "known_error": "A shallow polar well can be lost in this method, as that of SbSI, a real ferroelectric, was in our tests."}, "notes": ["The remaining notes are on the crystal's structure and ground state.", "The gap in r²SCAN is typically 20 to 30% too narrow, by our tests."], "values": {"spontaneous_polarisation_μC_per_cm2": 0}, "structure": {"cell": {"a": 5.577, "b": 6.731, "c": 10.38}, "sites": [["Na", "4a", 0, 0, 0], ["Al", "4c", 0.25, 0.25, 0.25], ["H", "8h", 0, 0.0502, 0.72], ["C", "4e", 0, 0.25, 0.4983], ["O", "4e", 0, 0.25, 0.6192], ["O", "8h", 0, 0.0677, 0.2246], ["O", "8i", 0.2018, 0.25, 0.4352]], "relaxed_in": "r²SCAN", "starting_structure": "a calculated one from the Materials Project"}, "ground_state": {"method": "r²SCAN", "program": "dft", "energy_above_hull_meV_per_atom": 0, "magnetic_order": "none"}, "notes_on_the_results": {"notes": ["The polar starting structure relaxes into one that isn't polar, and so has nothing to reverse.", "The remaining notes are on the crystal's structure and ground state.", "The crystal's relaxation began in space group Ima2 with 20 atoms in the primitive cell, and ended within 0.03 Å of the higher symmetry of space group Imma."]}}